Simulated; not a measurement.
{"property": "segregation of a dopant, solute or vacancy to a planar fault", "host": "Cu", "host_structure": "fcc", "fault": "coherent twin boundary on (1 1 1)", "guest": "Bi on a site of Cu", "series": ["Guests on sites of Cu at the coherent twin boundary on (1 1 1) in fcc Cu"], "definition": "A segregation energy is that of the cell with the guest at a site, less that with it at the reference, 8.3 Å from the fault's middle. A negative one means that the fault binds the guest.", "method": "r²SCAN, with plane waves and PAW, in a fixed periodic cell of 192 sites, in which the faults lie 17 Å apart and the guest 8.8 Å from its images. The learned potential PET-MAD, which knows no charge, relaxed 15 starts, with the guest or its neighbours pushed off each site. r²SCAN relaxed every atom, from each ideal site, keeping each start's symmetry. The plane waves faded out smoothly about a cutoff of 450 eV, with Gaussian smearing of 0.2 eV, and energies are taken to zero width. It was relaxed on 4×4×1 k-points, and its energy is on 7×7×2. The DFT code's search for lower electronic states ran on each final structure, on the coarser mesh, and included magnetic ones. PBEsol and RPBE repeated the main sites as single points on r²SCAN's structures, at 360 and 360 eV. The structures were scaled by 0.997 for PBEsol and 1.027 for RPBE, which brings the pure host to that functional's own volume. There is no spin–orbit coupling, and no vibration or temperature. Neighbours are listed out to 3.08 Å, or to 1.22 times the nearest one's distance if that is more.", "known_errors": "No segregation energy has been checked directly. The changes that they imply in an intrinsic fault's energy missed their check against four measured alloys of Cu and Ag, with 5 to 10% of solute: all fell, as measured, but the median error was 75% (8 mJ/m²), and the three of Cu fell too far. Wider or longer cells, or denser k-meshes, moved the energies of ten substitutional solutes in nonmagnetic elemental metals by 0.005 eV (5%) on average, and at most by 0.02. Larger cells weren't tried in compounds. A search with three times the starts and no symmetry changed one of 13 cases drawn at random, none of them an interstitial, by over 0.01 eV. That was Ni in TiN, by 0.06, which can leave its site in several directions. A metal's expansion is an estimate, corrected by the finer mesh's stress and a guessed stiffness, and can differ by 0.05 Å from its relaxed structure's.", "segregation_energy_on_the_site_nearest_the_fault's_middle_eV": {"r2SCAN": -0.073, "PBEsol": -0.075, "RPBE": -0.058}, "agreement": "The methods agree on the sign. They span 0.017, or 25% of their mean size.", "sites": [{"height_ang": 0.0, "segregation_energy_eV": {"r2SCAN": -0.073, "PBEsol": -0.075, "RPBE": -0.058}, "r2SCAN": {"without_the_guest": {"stacking": "hexagonal", "neighbours_ang": "12 Cu at 2.530", "bader_charge_e": 0.0}, "neighbours_ang": "6 Cu at 2.643, 6 Cu at 2.687", "move_off_the_site_ang": 0.0, "bader_charge_e": 0.14, "segregation_on_the_coarser_mesh_eV": -0.062}}, {"height_ang": -2.07, "segregation_energy_eV": {"r2SCAN": -0.058, "PBEsol": -0.062, "RPBE": -0.044}, "r2SCAN": {"without_the_guest": {"stacking": "cubic", "neighbours_ang": "9 Cu at 2.528, 3 Cu at 2.532", "bader_charge_e": 0.0}, "neighbours_ang": "6 Cu at 2.643, 6 Cu at 2.684", "move_off_the_site_ang": 0.0, "bader_charge_e": 0.14, "segregation_on_the_coarser_mesh_eV": -0.043}}, {"height_ang": -4.13, "segregation_energy_eV": {"r2SCAN": -0.005}, "r2SCAN": {"without_the_guest": {"stacking": "cubic", "neighbours_ang": "12 Cu at 2.528", "bader_charge_e": 0.0}, "neighbours_ang": "6 Cu at 2.643, 6 Cu at 2.684", "move_off_the_site_ang": 0.0, "bader_charge_e": 0.14, "segregation_on_the_coarser_mesh_eV": -0.002}}, {"height_ang": -6.2, "segregation_energy_eV": {"r2SCAN": -0.001}, "r2SCAN": {"without_the_guest": {"stacking": "cubic", "neighbours_ang": "12 Cu at 2.528", "bader_charge_e": 0.0}, "neighbours_ang": "6 Cu at 2.643, 6 Cu at 2.686", "move_off_the_site_ang": 0.0, "bader_charge_e": 0.14, "segregation_on_the_coarser_mesh_eV": -0.007}}, {"height_ang": -8.26, "role": "the reference", "stands_at_eV": 0.0, "r2SCAN": {"without_the_guest": {"stacking": "cubic", "neighbours_ang": "12 Cu at 2.528", "bader_charge_e": 0.0}, "neighbours_ang": "6 Cu at 2.643, 6 Cu at 2.686", "move_off_the_site_ang": 0.0, "bader_charge_e": 0.14}}], "change_in_the_fault's_energy_for_each_percent_of_those_sites_mJ_per_m2": {"about": "It's an estimate for dilute guests spread at random, with no segregation. One part sums the energies on the 5 atomic planes of Cu nearest the fault, and is uncertain by about 0.7, from the reference alone. The other is from the fault's own stress, as each per cent changes the lattice by +0.477%, taken as alike along all axes.", "r2SCAN": -4.9, "its_parts": {"from_the_sites": -5.8, "from_the_lattice": 0.8}}, "relaxation_volume_at_the_reference_from_the_cell's_pressure_r2SCAN_ang3": 16.4, "clean_fault_r2SCAN": {"energy_mJ_per_m2": 24.3, "expansion_along_the_normal_ang": 0.01, "volume_for_each_site_ang3": 11.43}, "perfect_crystal_r2SCAN": {"space_group": "Fm-3m (225)", "unstrained_cell_to_which_the_indices_refer": {"a_ang": 3.576, "b_ang": 3.576, "c_ang": 3.576, "alpha": 90.0, "beta": 90.0, "gamma": 90.0}, "bulk_modulus_at_fixed_shape_and_sites_GPa": 162}, "structures_r2SCAN": {"about": "The atoms are those nearest the guest, in Å from it, with z along the fault's normal.", "cell_ang": [[7.585, -4.379, 0.0], [0.0, 8.759, 0.0], [0.0, 0.0, 33.043]], "at_a_height_of_0.0_ang": ["Bi 0.000 0.000 0.000", "Cu 1.333 2.282 0.000", "Cu 2.643 0.013 0.000", "Cu -1.310 -2.295 0.000", "Cu 1.310 -2.295 0.000", "Cu -2.643 0.013 0.000", "Cu -1.333 2.282 0.000", "Cu -1.324 0.764 -2.210", "Cu -1.324 0.764 2.210", "Cu 0.000 -1.529 -2.210", "Cu 0.000 -1.529 2.210", "Cu 1.324 0.764 -2.210", "Cu 1.324 0.764 2.210", "Cu -2.523 -1.456 -2.100", "Cu -2.523 -1.456 2.100", "Cu 2.523 -1.456 -2.100", "Cu 2.523 -1.456 2.100", "Cu 0.000 2.913 -2.100", "Cu 0.000 2.913 2.100", "Cu -3.782 -2.184 0.000", "Cu 0.000 4.367 0.000", "Cu 3.782 -2.184 0.000", "Cu -2.551 2.930 -2.104", "Cu -2.551 2.930 2.104", "Cu 1.262 -3.674 -2.104", "Cu 1.262 -3.674 2.104", "Cu -1.266 -0.731 -4.207", "Cu -1.266 -0.731 4.207", "Cu 0.000 1.462 -4.207", "Cu 0.000 1.462 4.207"], "at_the_reference": ["Bi 0.000 0.000 0.000", "Cu 1.321 2.289 0.000", "Cu 2.643 0.000 0.000", "Cu -1.321 -2.289 0.000", "Cu 1.321 -2.289 0.000", "Cu -2.643 0.000 0.000", "Cu -1.321 2.289 0.000", "Cu 1.325 0.765 -2.208", "Cu -1.325 -0.765 2.208", "Cu 1.325 -0.765 2.208", "Cu 0.000 -1.530 -2.208", "Cu 0.000 1.530 2.208", "Cu -1.325 0.765 -2.208", "Cu 2.525 1.458 2.100", "Cu -2.525 -1.458 -2.100", "Cu 0.000 -2.916 2.100", "Cu 2.525 -1.458 -2.100", "Cu -2.525 1.458 2.100", "Cu 0.000 2.916 -2.100", "Cu 3.793 2.190 0.000", "Cu 0.000 4.379 0.000", "Cu 3.793 -2.190 0.000", "Cu 2.549 -2.930 2.098", "Cu 1.263 -3.672 -2.098", "Cu -1.263 3.672 2.098", "Cu -2.549 2.930 -2.098", "Cu 1.266 0.731 4.205", "Cu -1.266 -0.731 -4.205", "Cu 0.000 -1.462 4.205", "Cu 1.266 -0.731 -4.205"]}, "run_times": ["r²SCAN relaxation of the perfect crystal, in the DFT code (1 atoms): 12 s on 8 vCPUs (AMD EPYC).", "r²SCAN relaxation of a fault, with single points of it and of the perfect crystal, in the DFT code, in which at least one calculation stopped for want of memory (16 atoms): 551 s on 16 vCPUs (AMD EPYC).", "a search of a guest's sites and forms on the learned potential PET-MAD (192 atoms): 74 s on 16 vCPUs (AMD EPYC).", "r²SCAN runs of the wide cell without a guest, in the DFT code, 2 runs (192 atoms): 68 to 359 s each on 16 vCPUs (AMD EPYC).", "r²SCAN relaxation and single point of a guest at one site, in the DFT code, 5 runs (192 atoms): 1,432 to 2,242 s each on 16 vCPUs (AMD EPYC).", "PBEsol search for the perfect crystal's volume, in the DFT code (1 atoms): 4 s on 8 vCPUs (AMD EPYC).", "PBEsol single points on r²SCAN's structures, in the DFT code, 3 runs (192 atoms): 472 to 566 s each on 16 vCPUs (AMD EPYC).", "RPBE search for the perfect crystal's volume, in the DFT code (1 atoms): 6 s on 8 vCPUs (AMD EPYC).", "RPBE single points on r²SCAN's structures, in the DFT code, 3 runs (192 atoms): 466 to 827 s each on 16 vCPUs (AMD EPYC)."]}